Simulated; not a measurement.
{"formula": "C14H14MnN4O4", "space_group": "Iba2", "property": "orbital make-up of the electronic states", "method": {"name": "r²SCAN+rVV10, with Löwdin's projections of the states", "program": "our DFT code", "known_error": "In our tests on 61 crystals, our DFT code and VASP agreed within 0.05 eV on a centre and 1 point on a share nine times in ten, but another choice of orbitals often changes a share by 10 to 60% of itself, and typically moves a centre by 0.1 eV, or by 0.3 for an early metal's d and 0.7 for a metal's p."}, "notes": ["Our DFT code projects the states on free atoms' orbitals, made orthogonal by Löwdin's method, and our own script averages over energy, so counts and shares are approximate.", "A shell's centre is the mean energy of the middle 80% of its filled states, over all its element's atoms, and its marks are the means around their 10% and 90% points. Its count includes its share of the bonds, so a formally empty shell has one too.", "Energies are from the valence-band top, and states are counted down to −12 eV. A shell may have gaps between its marks, so its centre is a mean and needn't be a level. Weight in a distant band can pull a mark far out, and the centre too.", "The shares of the highest filled and the lowest empty state are means over any states that are degenerate with them. Those within 0.3 eV can differ, since a flatter band nearby can outweigh that state.", "The rest of the states lies in shells that aren't named, such as most elements' outer s, or in no orbital, as between the atoms. Most metals' empty p shells aren't projected on, so their neighbours' counts and shares take in part of that weight.", "The remaining notes are on the crystal's structure and ground state.", "Without a U, the gap in r²SCAN+rVV10 of a compound with moments on an open d shell can be several times too narrow.", "r²SCAN+rVV10 can choose the wrong magnetic order, or give one to a crystal that really has none."], "caution": "Some of these results are doubtful; see the notes after them.", "values": {"filled_shells": {"Mn 3d": {"electrons_per_atom": 5.2, "centre_eV": -1.87, "lower_mark_eV": -4.6, "upper_mark_eV": -0.1}, "C 2p": {"electrons_per_atom": 2.5, "centre_eV": -5.98, "lower_mark_eV": -9.8, "upper_mark_eV": -2.3}, "O 2p": {"electrons_per_atom": 4.7, "centre_eV": -4.96, "lower_mark_eV": -8.8, "upper_mark_eV": -1.8}, "N 2p": {"electrons_per_atom": 3.5, "centre_eV": -6.6, "lower_mark_eV": -10.7, "upper_mark_eV": -1.6}, "H 1s": {"electrons_per_atom": 0.5, "centre_eV": -7.44, "lower_mark_eV": -10.6, "upper_mark_eV": -4.5}}, "shares_within_0.3_eV_of_the_valence_band_top_percent": {"Mn 3d": 58, "O 2p": 29, "C 2p": 5, "N 2p": 4, "the rest": 4}, "shares_within_0.3_eV_of_the_conduction_band_bottom_percent": {"C 2p": 68, "N 2p": 13, "O 2p": 9, "Mn 3d": 2, "H 1s": 1, "the rest": 6}, "shares_of_the_highest_filled_state_percent": {"Mn 3d": 60, "O 2p": 29, "C 2p": 4, "N 2p": 3, "the rest": 4}, "shares_of_the_lowest_empty_state_percent": {"C 2p": 67, "N 2p": 13, "O 2p": 9, "Mn 3d": 3, "H 1s": 1, "the rest": 7}}, "structure": {"cell": {"a": 11.897, "b": 17.452, "c": 6.619}, "sites": [["Mn", "4a", 0, 0, -0.0039], ["C", "8c", 0.0407, 0.2778, 0.0338], ["C", "8c", 0.0566, 0.356, 0.032], ["C", "8c", 0.0961, 0.1465, 0.1162], ["C", "8c", 0.1214, 0.2285, 0.1164], ["C", "8c", 0.1543, 0.3883, 0.1158], ["C", "8c", 0.2206, 0.2601, 0.1937], ["C", "8c", 0.2371, 0.3386, 0.1936], ["O", "8c", 0.0199, 0.1196, 0.0045], ["O", "8c", 0.119, 0.0244, 0.2509], ["N", "8c", 0.1552, 0.0991, 0.2339], ["N", "8c", 0.1675, 0.4663, 0.1271], ["H", "8c", 0.0357, 0.2534, 0.4726], ["H", "8c", -0.0073, 0.3932, 0.9683], ["H", "8c", 0.1294, 0.503, 0.5173], ["H", "8c", 0.1974, 0.1194, 0.3558], ["H", "8c", 0.1848, 0.1375, 0.7507], ["H", "8c", 0.2127, 0.2765, 0.7501], ["H", "8c", 0.2461, 0.4853, 0.1645]], "relaxed_in": "r²SCAN+rVV10", "starting_structure": "a measured one from the Crystallography Open Database"}, "ground_state": {"method": "r²SCAN+rVV10", "program": "our DFT code", "energy_above_hull_meV_per_atom": 244, "magnetic_order": "antiferromagnetic"}, "notes_on_the_results": {"notes": ["What a shell has below the lowest energy that is counted, as in the 2s bands of N, O and F, is left out, so its count can be short. That limit may run through a band here, so the marks and centres of N 2p and H 1s may depend on it.", "The remaining notes are on the crystal's structure and ground state.", "Its volume ends 6% smaller than in the measured structure from which it began. The calculation leaves out thermal and zero-point expansion."]}, "run_times": {"this_property": ["Our DFT code, r²SCAN+rVV10 single point with density of states (74 atoms, 5×5×5 k-mesh, 10×10×10 k-mesh for the density of states, spin-polarised): 30 min on 16 vCPUs (AMD EPYC)."]}}